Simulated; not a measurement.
{"formula": "Y2Pt3Sn5", "space_group": "Ibam", "property": "Mössbauer parameters", "of": {"nucleus": "119Sn"}, "method": {"name": "r²SCAN", "program": "dft", "known_error": "In our tests its isomer shifts missed 27 measured ones by 0.12 mm/s on average, and its splittings were typically a quarter off, and too large for tin(II)."}, "notes": ["The parameters are for atoms at rest. Velocities are for the γ ray of 23.87 keV. The splitting has the sign of eQVzz, for the excited level's tabulated quadrupole moment Q of −132 mb (Stone, IAEA, INDC(NDS)-0833, 2021). A site's number counts its element's sites in the structure's order.", "The isomer shift is against CaSnO₃ or SnO₂, from the density at the nucleus by a straight line that is fitted to the measured shifts of 27 sites. How well it ranks similar crystals hasn't been tested.", "Spin–orbit coupling is left out, which can move the gradients at and beside Pt and Sn. In our tests it moved some heavy elements' by next to nothing, and Bi's in Bi₂Se₃ by over half.", "The remaining notes are on the crystal's structure and ground state.", "r²SCAN puts grey tin, the reference for Sn, about 0.1 eV per atom too far below white tin, the metal (against the real difference in Mehl et al., arXiv:2010.07168). So a metal's formation energy can be about 0.1 eV too high for each Sn atom, as our fit to measured intermetallics also finds, with a wide scatter. That changes its energy above the hull only where elemental Sn is a competing phase."], "values": {"sites": {"Sn1": {"isomer_shift_mm_per_s": 1.74, "quadrupole_splitting_mm_per_s": -0.24, "Vzz_1e21_V_per_m2": 2.68, "asymmetry": 0.7, "Vzz_axis": "along c"}, "Sn2": {"isomer_shift_mm_per_s": 1.77, "quadrupole_splitting_mm_per_s": -0.87, "Vzz_1e21_V_per_m2": 9.54, "asymmetry": 0.79, "Vzz_axis": "at 63° to its shortest bond (to Pt)"}, "Sn3": {"isomer_shift_mm_per_s": 1.76, "quadrupole_splitting_mm_per_s": 1.41, "Vzz_1e21_V_per_m2": -15.9, "asymmetry": 0.64, "Vzz_axis": "at 25° to its shortest bond (to Pt)"}}, "mean_isomer_shift_mm_per_s": 1.76}, "structure": {"cell": {"a": 11.009, "b": 12.359, "c": 6.692}, "sites": [["Y", "8j", 0.2194, 0.3513, 0], ["Pt", "4a", 0, 0, 0.25], ["Pt", "8j", 0.1116, 0.6425, 0], ["Sn", "4b", 0.5, 0, 0.25], ["Sn", "8g", 0, 0.2241, 0.25], ["Sn", "8j", 0.1648, 0.0848, 0]], "relaxed_in": "r²SCAN", "starting_structure": "a guess, made by putting other elements into a known structure and scaling its cell"}, "ground_state": {"method": "r²SCAN", "program": "dft", "energy_above_hull_meV_per_atom": 140, "magnetic_order": "none"}, "notes_on_the_results": {"notes": ["By Löwdin's projections, Sn1's valence shell holds 1.44 s and 2.83 p electrons, of which the p orbital along the axis of Vzz holds 0.90 electrons, and the two across it 0.96 each on average; Sn2's valence shell holds 1.39 s and 2.79 p electrons, of which the p orbital along the axis of Vzz holds 0.83 electrons, and the two across it 0.98 each on average; Sn3's valence shell holds 1.40 s and 2.87 p electrons, of which the p orbital along the axis of Vzz holds 1.08 electrons, and the two across it 0.90 each on average. These counts move charge from anions to cations, so they compare only between sites with like neighbours, and to about 0.03 electron. In our tests an imbalance of under 0.2 electron followed the gradient poorly. In a few test crystals an s electron was worth about +3.6 mm/s of shift, and a p electron −0.4."]}, "run_times": {"this_property": ["r²SCAN single point with electric field gradients, 2 runs (20 atoms): 28 s (256 k-points) and 47 s (500 k-points) on 16 vCPUs (Intel Xeon).", "r²SCAN single point (20 atoms, 256 k-points): 58 s on 16 vCPUs (Intel Xeon).", "Together these used 35 vCPU-minutes."]}}